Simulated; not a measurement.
{"series": "The ions of Hf(OH)X, in the gas", "what_changes": "the ligand X", "about": "These values are gathered from the members' own records, and the series may have further members that aren't given here. A pair of members is compared in the methods that have both. The methods disagree on it if two put it in opposite orders, each by more than any stated margin, and it's otherwise too close to tell if one is within that margin. Signs are counted likewise. A percentage is null where the mean size is within the margin. Agreement between methods doesn't show that they're right.", "quantities": [{"quantity": "the vertical ionisation energy, in eV", "methods_and_checks": ["Single points in PySCF, in a triple-zeta basis with diffuse functions (quadruple zeta for CCSD(T)), on ωB97X-D3(BJ) structures, with a shared spin–orbit shift and, unless the value is vertical, zero-point energy. A member may never have been made. The check that follows covers only the members that are marked as within it. On 24 measured vertical ionisation energies of transition metals' compounds (d⁰ and d¹⁰ halides and oxides, metallocenes and two carbonyls), ωB97M-V is off by a mean of 0.22 eV (2.3%), which passes the limit of 5% that was set beforehand, as do its trends."], "members": [{"member": "HfCp(OH) (X = Cp)", "note": "In ωB97M-V, HfCp(OH) is a mixture of spins (⟨S²⟩ is 0.31, against 0.00 for a pure singlet), and no energy is corrected for that.", "ωB97M-V": 6.39, "PBE0-D3(BJ)": 6.3, "r²SCAN-D4": 6.42, "B2GP-PLYP-D3(BJ)": 6.22, "CCSD(T)": 6.33}, {"member": "HfCl(OH) (X = Cl)", "ωB97M-V": 7.71, "PBE0-D3(BJ)": 7.45, "r²SCAN-D4": 7.54, "B2GP-PLYP-D3(BJ)": 7.54, "CCSD(T)": 7.69}, {"member": "Hf(NMe2)(OH) (X = NMe2, dimethylamido)", "ωB97M-V": 6.49, "PBE0-D3(BJ)": 6.24, "r²SCAN-D4": 6.07, "B2GP-PLYP-D3(BJ)": 6.33, "CCSD(T)": 6.52}, {"member": "Hf(OH)2 (X = OH, hydroxo)", "ωB97M-V": 7.08, "PBE0-D3(BJ)": 6.85, "r²SCAN-D4": 6.65, "B2GP-PLYP-D3(BJ)": 6.93, "CCSD(T)": 7.08}], "agreement": {"margin": 0.05, "all methods": {"on_each_member's_sign": {"agree": 4, "disagree": 0}, "on_each_pair's_order": {"agree": 5, "disagree": 1}}, "PBE0-D3(BJ) against ωB97M-V": {"on_each_member's_sign": {"agree": 4, "disagree": 0}, "on_each_pair's_order": {"agree": 5, "disagree": 1}, "mean_difference": -0.208, "mean_absolute_difference_as_percent_of_the_mean_size": 3.0, "mean_absolute_difference_in_changes_between_members_as_percent_of_their_mean_size": 11.6}, "r²SCAN-D4 against ωB97M-V": {"on_each_member's_sign": {"agree": 4, "disagree": 0}, "on_each_pair's_order": {"agree": 5, "disagree": 1}, "mean_difference": -0.247, "mean_absolute_difference_as_percent_of_the_mean_size": 3.8, "mean_absolute_difference_in_changes_between_members_as_percent_of_their_mean_size": 35.8}, "B2GP-PLYP-D3(BJ) against ωB97M-V": {"on_each_member's_sign": {"agree": 4, "disagree": 0}, "on_each_pair's_order": {"agree": 6, "disagree": 0}, "mean_difference": -0.163, "mean_absolute_difference_as_percent_of_the_mean_size": 2.3, "mean_absolute_difference_in_changes_between_members_as_percent_of_their_mean_size": 1.5}, "CCSD(T) against ωB97M-V": {"on_each_member's_sign": {"agree": 4, "disagree": 0}, "on_each_pair's_order": {"agree": 6, "disagree": 0}, "mean_difference": -0.0125, "mean_absolute_difference_as_percent_of_the_mean_size": 0.4, "mean_absolute_difference_in_changes_between_members_as_percent_of_their_mean_size": 6.4}}}, {"quantity": "the adiabatic ionisation energy, in eV", "methods_and_checks": ["Single points in PySCF, in a triple-zeta basis with diffuse functions (quadruple zeta for CCSD(T)), on ωB97X-D3(BJ) structures, with a shared spin–orbit shift and, unless the value is vertical, zero-point energy. A member may never have been made. Each ion has the lowest form that any start reached. Other isomers weren't searched for, and may lie lower. The check that follows covers only the members that are marked as within it. On 23 measured adiabatic ionisation energies of transition metals' compounds (small oxides, carbonyls, Cp compounds and three monofluorides), ωB97M-V is off by a mean of 0.22 eV (2.9%), which passes the limit of 5% that was set beforehand, as do its trends."], "members": [{"member": "HfCp(OH) (X = Cp)", "note": "In ωB97M-V, HfCp(OH) is a mixture of spins (⟨S²⟩ is 0.31, against 0.00 for a pure singlet), and no energy is corrected for that.", "ωB97M-V": 6.1, "PBE0-D3(BJ)": 5.94, "r²SCAN-D4": 5.94, "B2GP-PLYP-D3(BJ)": 5.99, "CCSD(T)": 6.11}, {"member": "HfCl(OH) (X = Cl)", "ωB97M-V": 7.18, "PBE0-D3(BJ)": 6.84, "r²SCAN-D4": 6.84, "B2GP-PLYP-D3(BJ)": 7.05, "CCSD(T)": 7.23}, {"member": "Hf(NMe2)(OH) (X = NMe2, dimethylamido)", "ωB97M-V": 6.17, "PBE0-D3(BJ)": 5.9, "r²SCAN-D4": 5.66, "B2GP-PLYP-D3(BJ)": 6.02, "CCSD(T)": 6.24}, {"member": "Hf(OH)2 (X = OH, hydroxo)", "ωB97M-V": 6.66, "PBE0-D3(BJ)": 6.37, "r²SCAN-D4": 6.1, "B2GP-PLYP-D3(BJ)": 6.55, "CCSD(T)": 6.73}], "agreement": {"margin": 0.05, "all methods": {"on_each_member's_sign": {"agree": 4, "disagree": 0}, "on_each_pair's_order": {"agree": 5, "disagree": 1}}, "PBE0-D3(BJ) against ωB97M-V": {"on_each_member's_sign": {"agree": 4, "disagree": 0}, "on_each_pair's_order": {"agree": 5, "disagree": 0, "too_close_to_tell": 1}, "mean_difference": -0.265, "mean_absolute_difference_as_percent_of_the_mean_size": 4.1, "mean_absolute_difference_in_changes_between_members_as_percent_of_their_mean_size": 15.0}, "r²SCAN-D4 against ωB97M-V": {"on_each_member's_sign": {"agree": 4, "disagree": 0}, "on_each_pair's_order": {"agree": 5, "disagree": 1}, "mean_difference": -0.392, "mean_absolute_difference_as_percent_of_the_mean_size": 6.0, "mean_absolute_difference_in_changes_between_members_as_percent_of_their_mean_size": 36.7}, "B2GP-PLYP-D3(BJ) against ωB97M-V": {"on_each_member's_sign": {"agree": 4, "disagree": 0}, "on_each_pair's_order": {"agree": 5, "disagree": 0, "too_close_to_tell": 1}, "mean_difference": -0.125, "mean_absolute_difference_as_percent_of_the_mean_size": 1.9, "mean_absolute_difference_in_changes_between_members_as_percent_of_their_mean_size": 3.8}, "CCSD(T) against ωB97M-V": {"on_each_member's_sign": {"agree": 4, "disagree": 0}, "on_each_pair's_order": {"agree": 6, "disagree": 0}, "mean_difference": 0.05, "mean_absolute_difference_as_percent_of_the_mean_size": 0.8, "mean_absolute_difference_in_changes_between_members_as_percent_of_their_mean_size": 5.4}}}, {"quantity": "the adiabatic electron affinity, in eV", "methods_and_checks": ["Single points in PySCF, in a triple-zeta basis with diffuse functions (quadruple zeta for CCSD(T)), on ωB97X-D3(BJ) structures, with a shared spin–orbit shift and, unless the value is vertical, zero-point energy. A member may never have been made. Each ion has the lowest form that any start reached. Other isomers weren't searched for, and may lie lower. The check that follows covers only the members that are marked as within it. On 36 measured adiabatic electron affinities of transition metals' compounds (mostly oxides and carbonyls, with only two halides), ωB97M-V is off by a mean of 0.20 eV (9.8%), which passes the limit of 12% that was set beforehand, as do its trends."], "members": [{"member": "HfCp(OH) (X = Cp)", "note": "In ωB97M-V, HfCp(OH) is a mixture of spins (⟨S²⟩ is 0.31, against 0.00 for a pure singlet), and no energy is corrected for that. In the reference determinant of B2GP-PLYP-D3(BJ), HfCp(OH)⁻ is a mixture of spins (⟨S²⟩ is 1.05, against 0.75 for a pure doublet), which makes B2GP-PLYP-D3(BJ) less sure.", "ωB97M-V": 0.19, "PBE0-D3(BJ)": 0.27, "r²SCAN-D4": 0.31, "B2GP-PLYP-D3(BJ)": 0.24, "CCSD(T)": 0.38}, {"member": "HfCl(OH) (X = Cl)", "ωB97M-V": 0.69, "PBE0-D3(BJ)": 0.84, "r²SCAN-D4": 0.77, "B2GP-PLYP-D3(BJ)": 0.74, "CCSD(T)": 0.72}, {"member": "Hf(NMe2)(OH) (X = NMe2, dimethylamido)", "ωB97M-V": 0.05, "PBE0-D3(BJ)": 0.24, "r²SCAN-D4": 0.44, "B2GP-PLYP-D3(BJ)": 0.06, "CCSD(T)": 0.09}, {"member": "Hf(OH)2 (X = OH, hydroxo)", "ωB97M-V": 0.1, "PBE0-D3(BJ)": 0.25, "r²SCAN-D4": 0.48, "B2GP-PLYP-D3(BJ)": 0.15, "CCSD(T)": 0.15}], "agreement": {"margin": 0.05, "all methods": {"on_each_member's_sign": {"agree": 3, "disagree": 0, "too_close_to_tell": 1}, "on_each_pair's_order": {"agree": 3, "disagree": 2, "too_close_to_tell": 1}}, "PBE0-D3(BJ) against ωB97M-V": {"on_each_member's_sign": {"agree": 3, "disagree": 0, "too_close_to_tell": 1}, "on_each_pair's_order": {"agree": 3, "disagree": 0, "too_close_to_tell": 3}, "mean_difference": 0.143, "mean_absolute_difference_as_percent_of_the_mean_size": 55.3, "mean_absolute_difference_in_changes_between_members_as_percent_of_their_mean_size": 16.4}, "r²SCAN-D4 against ωB97M-V": {"on_each_member's_sign": {"agree": 3, "disagree": 0, "too_close_to_tell": 1}, "on_each_pair's_order": {"agree": 3, "disagree": 2, "too_close_to_tell": 1}, "mean_difference": 0.243, "mean_absolute_difference_as_percent_of_the_mean_size": 94.2, "mean_absolute_difference_in_changes_between_members_as_percent_of_their_mean_size": 59.2}, "B2GP-PLYP-D3(BJ) against ωB97M-V": {"on_each_member's_sign": {"agree": 3, "disagree": 0, "too_close_to_tell": 1}, "on_each_pair's_order": {"agree": 5, "disagree": 0, "too_close_to_tell": 1}, "mean_difference": 0.04, "mean_absolute_difference_as_percent_of_the_mean_size": 15.5, "mean_absolute_difference_in_changes_between_members_as_percent_of_their_mean_size": 6.0}, "CCSD(T) against ωB97M-V": {"on_each_member's_sign": {"agree": 3, "disagree": 0, "too_close_to_tell": 1}, "on_each_pair's_order": {"agree": 5, "disagree": 0, "too_close_to_tell": 1}, "mean_difference": 0.0775, "mean_absolute_difference_as_percent_of_the_mean_size": 30.1, "mean_absolute_difference_in_changes_between_members_as_percent_of_their_mean_size": 24.4}}}, {"quantity": "the peak of the total cross section for ionisation by electrons, in Å²", "methods_and_checks": ["The binary-encounter-Bethe (BEB) model, on PySCF's Hartree–Fock orbitals with its threshold moved to DFT's ionisation energy, or on G₀W₀'s levels from ωB97X-D3(BJ). Both have core potentials beyond Ne. On 1 measured peak cross section of a transition metal's compound, BEB on Hartree–Fock's levels is off by 0.30 Å² (2.0%), but that is too few to judge."], "members": [{"member": "HfCp(OH) (X = Cp)", "note": "In ωB97M-V, HfCp(OH) is a mixture of spins (⟨S²⟩ is 0.31, against 0.00 for a pure singlet), and no energy is corrected for that.", "BEB on Hartree–Fock's levels": 18.0, "BEB on G₀W₀'s levels": 20.3}, {"member": "HfCl(OH) (X = Cl)", "BEB on Hartree–Fock's levels": 9.76, "BEB on G₀W₀'s levels": 11.0}, {"member": "Hf(NMe2)(OH) (X = NMe2, dimethylamido)", "BEB on Hartree–Fock's levels": 14.7, "BEB on G₀W₀'s levels": 16.7}, {"member": "Hf(OH)2 (X = OH, hydroxo)", "BEB on Hartree–Fock's levels": 8.57, "BEB on G₀W₀'s levels": 9.87}], "agreement": {"BEB on G₀W₀'s levels against BEB on Hartree–Fock's levels": {"on_each_member's_sign": {"agree": 4, "disagree": 0}, "on_each_pair's_order": {"agree": 6, "disagree": 0}, "mean_difference": 1.71, "mean_absolute_difference_as_percent_of_the_mean_size": 13.4, "mean_absolute_difference_in_changes_between_members_as_percent_of_their_mean_size": 11.7}}}, {"quantity": "the mean static electronic polarisability, in Å³", "methods_and_checks": ["ωB97M-V without its VV10 term, in PySCF, with all electrons in x2c-TZVPPall and diffuse functions. The polarisability is the electronic part alone, from the dipole in small static fields. The check that follows covers only the members that are marked as within it. On 16 measured polarisabilities (of hydrides, halides, three metallocenes and OsO4), ωB97M-V is off by a mean of 0.31 Å³ (3.6%), which passes the limit of 6% that was set beforehand, as do its trends."], "members": [{"member": "HfCp(OH) (X = Cp)", "note": "In ωB97M-V, HfCp(OH) is a mixture of spins (⟨S²⟩ is 0.31, against 0.00 for a pure singlet), and no energy is corrected for that.", "ωB97M-V": 17.3}, {"member": "HfCl(OH) (X = Cl)", "ωB97M-V": 12.1}, {"member": "Hf(NMe2)(OH) (X = NMe2, dimethylamido)", "ωB97M-V": 17.0}, {"member": "Hf(OH)2 (X = OH, hydroxo)", "ωB97M-V": 11.9}]}]}